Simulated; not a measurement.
{"formula": "YFe4B", "space_group": "P6/mmm", "property": "magnetic moments under pressure", "method": {"name": "r²SCAN, from cells of slightly less and more volume with the shape and atoms relaxed, at 0 K", "program": "dft", "known_error": "In our tests of r²SCAN on three strongly magnetic metals, the net moment's fall with pressure was within 12% of the measured one in two of them, but three times too small in YFe₂, and in 29 crystals whose d ln m/d ln V was 1 or more, another meta-GGA found no magnetic order in half, and typically differed by a factor of two in the rest."}, "notes": ["The remaining notes are on the crystal's structure and ground state.", "r²SCAN puts the magnetic metals Cr, Fe and Co too low in energy beside many of their compounds, so one that has been made can seem unstable, most of all where that element is among its competing phases.", "r²SCAN can give a metal moments that are too large, or that the real one lacks, and can choose the wrong order."], "values": {"log_moment_slope_with_log_volume": 0.8, "hydrostatic_bulk_modulus_GPa": 148}, "structure": {"cell": {"a": 5.077, "c": 7.054}, "sites": [["Y", "1a", 0, 0, 0], ["Y", "1b", 0, 0, 0.5], ["Fe", "2c", "1/3", "2/3", 0], ["Fe", "6i", 0.5, 0, 0.2852], ["B", "2d", "1/3", "2/3", 0.5]], "relaxed_in": "r²SCAN", "starting_structure": "a calculated one from the Open Quantum Materials Database"}, "ground_state": {"method": "r²SCAN", "program": "dft", "energy_above_hull_meV_per_atom": 22, "magnetic_order": "ferromagnetic"}, "notes_on_the_results": {"notes": ["With 2% less and more volume (steps of 0.02 in ln V), and the shape and atoms relaxed, in the same magnetic order, the pressure changes by +3.13 and −2.81 GPa, which is a bulk modulus of 148 GPa. Each 1% of volume changes a by 0.35% and c by 0.29%.", "The integral of the spin density's size, which is 1.88 μB per atom, changes by −1.57% when squeezed and by +1.63% when stretched, so d ln m/d ln V is 0.80. The net moment changes by −0.087 and +0.099 μB per formula unit."]}, "run_times": {"this_property": ["r²SCAN relaxation in a fixed cell, 7 runs (12 atoms, 700 k-points, spin-polarised): from 10 s to 31 s (both of those: 1 step) on 16 vCPUs, summing to 1.8 min."]}}